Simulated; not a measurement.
{"formula": "FrHgF4", "space_group": "C2/c", "property": "electric field gradients and quadrupole couplings", "method": {"name": "r²SCAN", "program": "dft", "known_error": "These runs use the DFT code's usual PAW data, as the ground state did."}, "notes": ["The gradients are for atoms at rest. Vzz is the tensor's principal value of largest size. A coupling is the size of eQVzz/h, for the isotope's tabulated quadrupole moment Q (Stone, IAEA, INDC(NDS)-0833, 2021). A site's number counts its element's sites in the structure's order.", "Spin–orbit coupling is left out, which can move the gradients at and beside Hg. In our tests it moved some heavy elements' by next to nothing, and Bi's in Bi₂Se₃ by over half.", "We haven't compared a gradient at Fr and Hg with measurement, so the known error doesn't cover it.", "The gradients are those of the magnetic state, whose order, uneven filling of the orbitals or slight distortion can give a site a gradient or an asymmetry that the structure's symmetry forbids. Where it makes a site's atoms differ, the largest is given. An NQR line leaves out the hyperfine field of that order, which would split it.", "The remaining notes are on the crystal's structure and ground state.", "Nearly all the compounds of Fr from which the hull is built are copies of like elements' compounds, so a missing competing phase is likelier than usual.", "r²SCAN can choose the wrong magnetic order, or give one to a crystal that really has none."], "caution": "The crystal's structure or ground state is in some doubt; see the notes after the results.", "values": {"sites": {"Fr": {"Vzz_1e21_V_per_m2": -6.13, "asymmetry": 0.0}, "Hg": {"Vzz_1e21_V_per_m2": 15.4, "asymmetry": 0.58, "Vzz_axis": "at 87° to its shortest bond (to F)", "isotope": "201Hg", "quadrupole_coupling_size_MHz": 144, "highest_NQR_line_MHz": 76.2}, "F1": {"Vzz_1e21_V_per_m2": 19.1, "asymmetry": 0.03}, "F2": {"Vzz_1e21_V_per_m2": 18.3, "asymmetry": 0.08}}}, "structure": {"cell": {"a": 14.387, "b": 6.296, "c": 6.008, "beta": 113.63}, "sites": [["Fr", "4e", 0, 0.2278, 0.25], ["Hg", "4c", 0.25, 0.25, 0], ["F", "8f", 0.1032, 0.3416, 0.8135], ["F", "8f", 0.1963, -0.0405, 0.689]], "relaxed_in": "r²SCAN", "starting_structure": "a guess, made by putting other elements into another crystal's structure, with its cell estimated from like compounds, by learned potentials and a fit to DFT's volumes"}, "ground_state": {"method": "r²SCAN", "program": "dft", "energy_above_hull_meV_per_atom": 0, "magnetic_order": "antiferromagnetic"}, "notes_on_the_results": {"notes": ["The remaining notes are on the crystal's structure and ground state.", "The crystal's relaxation moved far from the starting structure.", "At its size, the gap in r²SCAN is typically 20 to 40% too narrow, by our tests, and can be under half the real one."]}, "run_times": {"this_property": ["r²SCAN single point with electric field gradients (24 atoms, 72 k-points, spin-polarised): 20 s on 16 vCPUs (Intel Xeon)."]}}